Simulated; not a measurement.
{"formula": "Cs3Co2Br8", "space_group": "R-3m", "property": "band gap", "method": {"name": "HSE06, without phonons or spin–orbit coupling", "program": "dft", "known_error": "In our tests HSE06 and r²SCAN disagreed on which magnets are half-metals, as on Co₂MnSi and Co₂FeSi, and we have no test of one spin's gap against measurement."}, "notes": ["HSE06 exaggerates a metal's splitting of the spins, and can make a half-metal of one that really has no such gap, or no moments.", "The calculation keeps the crystal's symmetry, so it could miss a gap that needs orbitals or charges to order, or atoms to pair.", "The remaining notes are on the crystal's structure and ground state.", "r²SCAN+U+rVV10 can choose the wrong magnetic order, or give one to a crystal that really has none."], "caution": "The crystal's structure or ground state is in some doubt; see the notes after the results.", "structure": {"cell": {"a": 7.363, "c": 29.771}, "sites": [["Cs", "3a", 0, 0, 0], ["Cs", "6c", 0, 0, 0.2081], ["Co", "6c", 0, 0, 0.4059], ["Br", "6c", 0, 0, 0.3262], ["Br", "18h", 0.172, 0.828, 0.5629]], "relaxed_in": "r²SCAN+U+rVV10 (U = 2.3 eV on Co)", "starting_structure": "a calculated one from the Alexandria database"}, "values": {"band_gap_eV": 0.0}, "ground_state": {"method": "r²SCAN+U+rVV10", "program": "dft", "energy_above_hull_meV_per_atom": 66, "band_gap_eV": 0.0, "magnetic_order": "ferromagnetic", "kind_of_order_is_decided_in_this_method": false}, "notes_on_the_results": {"notes": ["It is a half-metal in HSE06: the minority spin has a gap of 4.05 eV, with the Fermi level about 0.3 eV above the gap's lower edge.", "In r²SCAN+U+rVV10 it is a half-metal too.", "The remaining notes are on the crystal's structure and ground state.", "The magnetic order is undecided, since the lowest states are too close to rank with confidence.", "The crystal comes out as a metal with its U, which suits insulators: a U favours moments, and an order of charges or orbitals that would open a gap can be missed."]}, "run_times": {"this_property": ["HSE06 single point with band energies (13 atoms, 32 k-points, bands at 3 k-points, spin-polarised): 66 s on 16 vCPUs (Intel Xeon).", "HSE06 single point with band energies (13 atoms, 32 k-points, bands at 3 k-points, spin-polarised): 69 s on 32 vCPUs (Intel Xeon).", "PBEsol+U single point, 2 runs (13 atoms, 2×2×2 k-mesh, spin-polarised): 11 to 13 s each on 4 vCPUs (Intel Xeon).", "PBEsol+U search for the lowest filling of the orbitals (13 atoms, 2×2×2 k-mesh, spin-polarised, light settings): 48 s on 4 vCPUs (Intel Xeon).", "Together these used 59 vCPU-minutes."]}}